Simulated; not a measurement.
{"formula": "Ba2PaP3", "space_group": "C2/m", "property": "band gap", "method": {"name": "HSE06, without phonons or spin–orbit coupling, but for the values that name the coupling", "program": "dft", "known_error": "In our three tests on gaps that end in an empty f level, HSE06 without spin–orbit coupling lay 0 to 1.1 eV above the measured optical gap."}, "notes": ["The change that spin–orbit coupling makes to the gap is from HSE06 made self-consistent with it.", "Coordinates of k are in the reciprocal axes of the conventional cell.", "The remaining notes are on the crystal's structure and ground state.", "Few compounds of Pa have been made, so a missing competing phase is likelier than usual."], "structure": {"cell": {"a": 7.512, "b": 12.985, "c": 7.726, "beta": 108.99}, "sites": [["Ba", "2a", 0, 0, 0], ["Ba", "2d", 0, 0.5, 0.5], ["Ba", "4g", 0, 0.3403, 0], ["Pa", "4h", 0, 0.1676, 0.5], ["P", "4i", 0.1965, 0, 0.7049], ["P", "8j", 0.2435, 0.1862, 0.2914]], "relaxed_in": "r²SCAN+rVV10", "starting_structure": "a calculated one from the Alexandria database"}, "values": {"band_gap_eV": 1.16, "gap_type": "indirect", "valence_top_at": "Γ", "conduction_bottom_at": "zone-boundary point k = (0, 1, 0)", "least_direct_gap_eV": 1.3, "least_direct_gap_at": "zone-boundary point k = (0, 1, 0)", "band_gap_with_spin_orbit_eV": 1.15, "least_direct_gap_with_spin_orbit_eV": 1.28}, "ground_state": {"method": "r²SCAN+rVV10", "program": "dft", "energy_above_hull_meV_per_atom": 0, "band_gap_eV": 0.83, "band_gap_with_spin_orbit_eV": 0.82, "magnetic_order": "none"}, "run_times": {"this_property": ["HSE06 single point with band energies, 2 runs (12 atoms): 40 s (18 k-points, bands at 1 k-point) and 2.4 min (45 k-points, bands at 9 k-points) on 16 vCPUs.", "HSE06+SOC single point with band energies (12 atoms, 18 k-points, bands at 1 k-point): 3.8 min on 16 vCPUs (AMD EPYC).", "Together these used 1.8 vCPU-hours."]}}